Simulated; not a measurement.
{"title": "Selective deposition: binding and first reactions of MoOCl₄ [tetrachlorooxomolybdenum] on a disordered RuO₂ layer on Ru(0001), with 3.8 OH per nm² (a model of ruthenium's native oxide)", "notation": "A star marks what is bound to the surface.", "series": [{"series": "Selective deposition: MoOCl₄ [tetrachlorooxomolybdenum] on each surface", "what_changes": "the surface"}, {"series": "Selective deposition: each precursor on a disordered RuO₂ layer on Ru(0001), with 3.8 OH per nm² (a model of ruthenium's native oxide)", "what_changes": "the precursor"}], "method": {"slab": "The slab has 3 atomic layers of the metal, of which the lowest is held at the bulk's places, under 16 formula units of RuO₂ that a learned potential cooled from 1400 K. r²SCAN+rVV10 chose the places of three split water molecules, and then relaxed shaken forms and the potential's annealed ones, until 60 further shakes gained under 0.02 eV. For this record DFT relaxed all but the 25 held atoms of the slab's 132 (Ru₉₁H₆O₃₅), in a periodic cell of 13.49 by 13.49 Å at 120° (1.57 nm²) that is 27.5 Å high.", "dft": "Plane-wave PAW DFT, with a cutoff of 540 eV (around which the plane waves fade out), the single k-point (0.25, 0.25), Gaussian smearing of 0.2 eV and a dipole correction. Each gas is one molecule in a box, at the same cutoff. Structures were converged on r²SCAN+rVV10's own forces, to 0.03 eV/Å unless a doubt says otherwise, by our optimiser, in which a learned potential only chooses the next point. Each energy is then a single point with a search for lower electronic states, magnetic ones included. The values in optB88-vdW, rev-vdW-DF2 and RPBE are such single points on r²SCAN+rVV10's structures, and not those methods' own minima or saddles. RPBE has no dispersion term, so can put a state that dispersion binds, as it does a large adsorbed molecule, far too high.", "search_for_poses": "Poses of the whole molecule were proposed by the learned potential PET-MAD-S 1.6.0, the learned potential PET-OMat-S 1.0.0 and another learned potential, from 288 starts and by brief heating. DFT relaxed 7 of the lowest. The bound state is the lowest that stayed whole, of those and of the reactions' own starts, and a lower one may exist.", "search_for_reactions": "The sorts of reaction were chosen by rule, from the molecule's groups and the face's sites. Each was searched with the potential PET-MAD (PET-MAD-S 1.6, learned from r²SCAN without spin), with D3(BJ) added, from many docked starts at a few sites of each kind and from the lowest poses, by climbing from half-made bonds and by driving them. DFT followed the likeliest paths of the likeliest sorts, going by their tops and by how firmly their products are held. A product is its own path's, and a lower one may lie at another site. A saddle has a negative curvature in DFT, and was followed down on both sides. No barrier was searched for between the gas, the bound state and a path's own start. A lower path, or another reaction altogether, may exist.", "warnings": "The optimiser's points go through the program's interface for dynamics, which can warn of a trajectory's energy whenever the search jumps to an unrelated structure. A real change of electronic state at a given structure shows against its single point, and is then listed as a doubt.", "states": "All of these are r²SCAN+rVV10's, unless a key names another method. An atom's number is its place in the cell, and a bonded neighbour is any atom within about 1.3 times the sum of the covalent radii, which at a saddle can be a mere contact. Energies count from the surface before the step, with any arriving gas far away. An imaginary wavenumber is from DFT's curvature along a direction that the optimiser's model gave, so its size is a lower limit. Atoms' moments are Hirshfeld's. Where a molecule has no bound empty level, its LUMO is a state of its box. A d band's centre is taken from 10 eV below the Fermi level to 5 eV above. The dipole is the whole cell's, and is positive where its positive end is on top. Lists of vibrations hold the other atoms still, and so can give a smaller imaginary one. Positions are those of the molecule and the atoms that hold it, with the vacuum along +z."}, "known_errors": ["This method's transition states missed our check against measurements: r²SCAN+rVV10 put 18 of 19, mostly of small molecules on silicon and metals, lower against the gas than experiments do, and was off by 0.38 eV on average (76% of their mean size, or 3.7 decades in a rate at 250 °C), and rev-vdW-DF2 by 0.30 eV (59%). A second check judged r²SCAN+rVV10's mean errors by pass marks that we fixed beforehand. Its measurements are mostly of small molecules, and its desorptions mostly of weakly bound ones, near 200 K. The 55 free-energy barriers to desorption from metals were 22% off, mostly too high, which passes, but is no better than guessing one value for all (rev-vdW-DF2 was 30% off, mostly too low, and misses). Without Au and Ag r²SCAN+rVV10's error is 32%, which would miss. The 31 on bare oxides and graphite were 18% off, which passes (rev-vdW-DF2 was 29% off, and misses). The 20 prefactors of desorption were 1.5 decades off, mostly too high, which only just passes, but is no better than guessing one value for all. The 16 free-energy barriers to a first reaction on metals were 26% off, mostly too low, which misses (rev-vdW-DF2 was 26% off, mostly too low, and misses). The 14 free-energy barriers to a layer's decomposition on metals were 51% off, mostly too high, which misses, and is no better than guessing one value for all (rev-vdW-DF2 was 50% off, and misses). The worst was four times too high, in a perfect layer that left its fragments no free site, and 3 more layers gave no value. The 10 chances that a precursor reacts at a collision were 4.2 decades off, too high in 8, which misses, and is no better than guessing one value for all (rev-vdW-DF2 was 4.0 decades off, too high in 8, and misses). About half of those references are our estimates from the dose that saturates a face, whereas the calculation is for its best site. The 12 chances that H₂ or CH₄ reacts at a collision with a metal were 1.6 decades off, too high in 12, which passes (rev-vdW-DF2 was 1.0 decades off, too high in 10, and passes). The 43 full layers' densities were 27% off, which misses. On metals the outcome was right for 42 of 43 molecules that react on heating, and 18 of 27 that leave whole, which misses. Another 5 of its slowest cases hadn't ended. No rate was checked for a precursor of Mo, Ru or Hf, on a native oxide, or for any precursor on a layer.", "In r²SCAN+rVV10, 39 bound states moved by 0.02 eV on average (1% of the binding), and by 0.2 eV at most. The tops of 34 fastest reactions moved by 0.11 eV (11% of the barrier): four were lower by 0.1 to 0.5 eV, and three were higher, the worst by 0.8 and 1.2 eV. Once a slower reaction's top fell by 0.5 eV, which made it the fastest. Both searches share their potentials and their rules for sites, so they can miss the same path.", "Outside the rates, energies are electronic ones, extrapolated to no smearing, with no zero-point, thermal or entropy terms and no spin–orbit coupling. They hold for this slab and coverage, and the slab's size wasn't varied for this case.", "The face is one ideal slab, without steps, defects or impurities other than any that its description names, and it carries one such molecule in each cell.", "These are calculated steps on ideal slabs, and no forecast of whether or where a film grows, even where the methods agree. A rule that we built on such steps called 22 of 50 published cases of selective deposition rightly (44%), where always saying “no selectivity” gets 25."], "doubts": ["Some of these results are doubtful; see the notes after them."], "binding": {"value": {"quantity": "adsorption energy, which is negative where it binds. With its sign turned it's the barrier to desorption, if none lies in the way of adsorption", "eV": {"r²SCAN+rVV10": -2.56, "optB88-vdW": -2.04, "rev-vdW-DF2": -1.9, "RPBE": 0.35}, "agreement": "The slab's 3 methods with dispersion agree on the sign, and span 0.66 eV, or 26% of r²SCAN+rVV10's value. RPBE, without dispersion, has the opposite sign to r²SCAN+rVV10."}, "relaxed_poses_above_the_lowest_in_r²SCAN+rVV10_eV": "0.00, 0.06, 0.24, 0.39, 0.52, 0.53, 1.07. These are the relaxations' own energies, before any search for a lower magnetic state.", "held_by": "1 bond between its Mo and the face's O, 1 bond between its Cl and the face's Ru, 1 bond between its O and the face's Ru, 1 hydrogen bond between its O and the face's H and 3 hydrogen bonds between its Cl and the face's H", "shortest_distances_Å": {"its Mo to the face's O": 2.07, "its Cl to the face's Ru": 2.31, "its O to the face's Ru": 2.05}, "its_most_stretched_bond": "Mo–Cl, by 10%", "states": {"the surface alone": {"bonded_neighbours_Å": {"Ru121": "O107 1.90, O93 1.96, O81 2.07, O117 2.11, O87 2.33, Ru67 2.72, Ru62 2.84, Ru61 2.91", "O124": "H125 0.97, Ru100 1.90"}, "bader_charges_e": {"Ru121": 1.26, "O124": -0.98}, "moments_muB": {"cell": -3.83, "Ru121": -0.17, "O124": -0.15}, "work_function_eV": 5.54, "d_band_centres_from_the_fermi_level_eV": {"Ru121": -1.53}, "cell's_moment_by_method_muB": {"r²SCAN+rVV10": 3.8, "rev-vdW-DF2": 0.0, "optB88-vdW": 0.0, "RPBE": 0.4}, "dipole_e_Å": -0.24}, "the free molecule": {"bonded_neighbours_Å": {"Mo133": "O134 1.65, Cl138 2.29, Cl135 2.29, Cl137 2.29, Cl136 2.29", "Cl136": "Mo133 2.29"}, "bader_charges_e": {"Mo133": 2.39, "Cl136": -0.44}, "homo_lumo_gap_eV": {"r²SCAN+rVV10": 1.66}}, "the bound molecule": {"bonded_neighbours_Å": {"Ru121": "O107 1.92, O93 1.96, O81 2.03, O108 2.16, Cl136 2.31, Ru67 3.10, Ru61 3.13", "O124": "H125 0.97, Ru100 2.03, Mo133 2.07", "Mo133": "O134 1.77, O124 2.07, Cl138 2.29, Cl137 2.30, Cl135 2.34, Cl136 2.51", "Cl136": "Ru121 2.31, Mo133 2.51"}, "bader_charges_e": {"Ru121": 1.4, "O124": -1.12, "Mo133": 2.28, "Cl136": -0.47, "sum over the atoms from the gas": -0.6}, "moments_muB": {"cell": -2.88, "Ru121": -0.01, "O124": 0.0, "Mo133": -0.7, "Cl136": -0.02}, "work_function_eV": 6.19, "dipole_e_Å": -0.8}}, "positions_Å": "Ru61 6.71 0.73 10.14; Ru67 8.14 3.05 10.09; Ru79 3.99 3.31 12.32; O81 8.83 0.78 13.48; O93 6.52 0.47 12.07; Ru100 5.70 6.02 13.40; O107 5.88 3.02 12.13; O108 8.18 3.84 13.77; Ru121 7.34 2.04 12.91; O124 5.82 4.66 14.90; H125 6.59 4.94 15.42; Mo133 4.80 3.17 15.91; O134 3.94 3.13 14.36; Cl135 6.63 3.42 17.35; Cl136 6.33 1.45 14.90; Cl137 3.58 4.69 17.12; Cl138 3.83 1.38 16.96"}, "notes_on_the_binding": ["In optB88-vdW the atoms' moments differ much from r²SCAN+rVV10's in the surface alone and the bound molecule.", "In rev-vdW-DF2 the atoms' moments differ much from r²SCAN+rVV10's in the surface alone and the bound molecule.", "In RPBE the atoms' moments differ much from r²SCAN+rVV10's in the surface alone and the bound molecule."], "reactions": [{"sort": "exchange of its Cl with the face's O–H", "equation": "O–H* + MoOCl₄ → O–MoOCl₃* + HCl", "reacting_bonds": {"where_the_path's_search_began": "at an OH bonded to one Ru, with that group's own hydrogen", "bonds_to_form": ["H125–Cl135", "Mo133–O124"], "bonds_to_break": ["O124–H125"], "bonds_free_to_break_or_stay": ["Mo133–Cl135"]}, "outcome": "One saddle was found on the path.", "doubts": ["Some of these results are doubtful; see the notes after them."], "values": [{"quantity": "barrier, from the bound molecule to the highest saddle", "eV": {"r²SCAN+rVV10": 0.86, "optB88-vdW": 0.8, "rev-vdW-DF2": 0.75, "RPBE": 0.84}, "agreement": "The slab's 3 methods with dispersion span 0.11 eV, or 13% of r²SCAN+rVV10's value."}, {"quantity": "energy of the highest saddle, from the reactants apart", "eV": {"r²SCAN+rVV10": -1.7, "optB88-vdW": -1.23, "rev-vdW-DF2": -1.15, "RPBE": 1.18}, "agreement": "The slab's 3 methods with dispersion agree on the sign, and span 0.55 eV, or 32% of r²SCAN+rVV10's value. RPBE, without dispersion, has the opposite sign to r²SCAN+rVV10."}, {"quantity": "reaction energy with all the products on the surface, from the reactants apart", "eV": {"r²SCAN+rVV10": -2.17, "optB88-vdW": -1.72, "rev-vdW-DF2": -1.61, "RPBE": 0.68}, "agreement": "The slab's 3 methods with dispersion agree on the sign, and span 0.56 eV, or 26% of r²SCAN+rVV10's value. RPBE, without dispersion, has the opposite sign to r²SCAN+rVV10."}, {"quantity": "reaction energy with the by-product in the gas, from the reactants apart", "eV": {"r²SCAN+rVV10": -1.65, "optB88-vdW": -1.2, "rev-vdW-DF2": -1.15, "RPBE": 0.64}, "agreement": "The slab's 3 methods with dispersion agree on the sign, and span 0.50 eV, or 30% of r²SCAN+rVV10's value. RPBE, without dispersion, has the opposite sign to r²SCAN+rVV10."}, {"quantity": "desorption energy of the by-product, which includes the surface's relaxation afterwards, with no barrier searched for", "eV": {"r²SCAN+rVV10": 0.52, "optB88-vdW": 0.52, "rev-vdW-DF2": 0.46, "RPBE": -0.05}, "agreement": "The slab's 3 methods with dispersion agree on the sign, and span 0.06 eV, or 12% of r²SCAN+rVV10's value. RPBE, without dispersion, has the opposite sign to r²SCAN+rVV10."}], "notes": ["In optB88-vdW the atoms' moments differ much from r²SCAN+rVV10's in the surface before the step, the path's start, the saddle, the path's end and the surface after the step.", "In rev-vdW-DF2 the atoms' moments differ much from r²SCAN+rVV10's in the surface before the step, the path's start, the saddle, the path's end and the surface after the step.", "In RPBE the atoms' moments differ much from r²SCAN+rVV10's in the surface before the step, the path's start, the saddle, the path's end and the surface after the step."], "states": [{"state": "the path's start", "is": "a minimum", "energy_eV": -2.56, "lengths_Å": {"H125–Cl135": 2.46, "Mo133–O124": 2.07, "O124–H125": 0.97, "Mo133–Cl135": 2.34}, "bonded_neighbours_Å": {"O124": "H125 0.97, Ru100 2.04, Mo133 2.07", "H125": "O124 0.97", "Mo133": "O134 1.77, O124 2.07, Cl138 2.29, Cl137 2.30, Cl135 2.34, Cl136 2.51", "Cl135": "Mo133 2.34"}, "bader_charges_e": {"O124": -1.12, "H125": 0.61, "Mo133": 2.28, "Cl135": -0.51, "sum over the atoms from the gas": -0.6}, "moments_muB": {"cell": -2.91, "O124": 0.0, "H125": 0.0, "Mo133": -0.69, "Cl135": 0.0}, "work_function_eV": 6.19, "dipole_e_Å": -0.8, "other_bonds_since_the_reactants": "Ru62–O107, Ru72–O117, Ru79–O134, O108–Ru121 and Ru121–Cl136 formed, and Ru62–Ru121, O87–Ru121 and O117–Ru121 parted"}, {"state": "the saddle", "is": "a saddle", "energy_eV": -1.7, "lengths_Å": {"H125–Cl135": 1.47, "Mo133–O124": 1.87, "O124–H125": 1.35, "Mo133–Cl135": 2.7}, "angles_deg": {"O124–H125–Cl135": 143, "Mo133–Cl135–H125": 59, "H125–O124–Mo133": 90, "Cl135–Mo133–O124": 69}, "imaginary_wavenumber_per_cm": 897, "bonded_neighbours_Å": {"O124": "Mo133 1.87, Ru100 1.98", "H125": "Cl135 1.47", "Mo133": "O134 1.74, O124 1.87, Cl138 2.31, Cl137 2.31, Cl136 2.45, Cl135 2.70", "Cl135": "H125 1.47, Mo133 2.70"}, "bader_charges_e": {"O124": -0.99, "H125": 0.5, "Mo133": 2.34, "Cl135": -0.5}, "moments_muB": {"cell": -1.08, "O124": -0.02, "H125": 0.0, "Mo133": 0.31, "Cl135": 0.0}, "work_function_eV": 6.01, "dipole_e_Å": -0.64, "other_bonds_since_the_reactants": "Ru62–O107, Ru72–O117, Ru79–O134, O108–Ru121 and Ru121–Cl136 formed, and O87–Ru121 and O117–Ru121 parted"}, {"state": "the path's end", "is": "a minimum", "energy_eV": -2.17, "lengths_Å": {"H125–Cl135": 1.32, "Mo133–O124": 1.75, "O124–H125": 2.45, "Mo133–Cl135": 3.09}, "bonded_neighbours_Å": {"O124": "Mo133 1.75, Ru100 1.92", "H125": "Cl135 1.32", "Mo133": "O134 1.75, O124 1.75, Cl137 2.32, Cl138 2.34, Cl136 2.42", "Cl135": "H125 1.32"}, "bader_charges_e": {"O124": -0.9, "H125": 0.38, "Mo133": 2.38, "Cl135": -0.37}, "moments_muB": {"cell": -1.17, "O124": 0.0, "H125": 0.0, "Mo133": -0.02, "Cl135": 0.0}, "work_function_eV": 5.98, "dipole_e_Å": -0.62, "other_bonds_since_the_reactants": "Ru62–O107, Ru72–O117, Ru79–O134, O108–Ru121 and Ru121–Cl136 formed, and O87–Ru121 and O117–Ru121 parted"}, {"state": "the surface after the step", "is": "a minimum", "lengths_Å": {"Mo133–O124": 1.75}, "bonded_neighbours_Å": {"O124": "Mo133 1.75, Ru100 1.98", "Mo133": "O134 1.75, O124 1.75, Cl137 2.31, Cl138 2.33, Cl136 2.43"}, "bader_charges_e": {"O124": -0.88, "Mo133": 2.37}, "moments_muB": {"cell": -1.2, "O124": 0.0, "Mo133": -0.03}, "work_function_eV": 5.84, "cell's_moment_by_method_muB": {"r²SCAN+rVV10": 1.2, "rev-vdW-DF2": 0.0, "optB88-vdW": 0.0, "RPBE": 0.0}, "dipole_e_Å": -0.5, "other_bonds_since_the_reactants": "Ru62–O107, Ru72–O117, Ru79–O134, O108–Ru121 and Ru121–Cl136 formed, and O87–Ru121 and O117–Ru121 parted"}, {"state": "the leaving gas", "is": "a molecule of HCl", "lengths_Å": {"H125–Cl135": 1.28}, "bonded_neighbours_Å": {"H125": "Cl135 1.28", "Cl135": "H125 1.28"}, "bader_charges_e": {"H125": 0.29, "Cl135": -0.29}, "homo_lumo_gap_eV": {"r²SCAN+rVV10": 7.77}}], "vibrations_at_its_top": {"method": "r²SCAN+rVV10, harmonic, with imaginary wavenumbers written as negative", "moving_atoms": "H2Cl4MoO2", "zero_point_energy_less_the_reactants_eV": -0.13, "wavenumbers_per_cm": [3559, 1409, 832, 821, 813, 709, 683, 546, 407, 360, 345, 326, 304, 291, 259, 225, 186, 165, 140, 134, 113, 100, 95, 65, 61, 49, -898]}, "positions_Å": {"the saddle": "Ru79 3.94 3.29 12.32; Ru100 5.70 6.01 13.39; Ru121 7.30 2.03 12.87; O124 5.80 4.61 14.80; H125 6.74 4.66 15.77; Mo133 4.89 3.28 15.76; O134 3.82 3.02 14.40; Cl135 7.13 4.06 17.05; Cl136 6.40 1.53 14.95; Cl137 3.77 4.82 17.06; Cl138 4.45 1.68 17.36", "the surface after the step": "Ru79 3.92 3.29 12.30; Ru100 5.70 6.00 13.40; Ru121 7.29 2.04 12.85; O124 5.72 4.56 14.75; Mo133 4.87 3.33 15.66; O134 3.70 2.91 14.44; Cl136 6.47 1.62 14.98; Cl137 3.87 4.90 17.02; Cl138 4.91 1.96 17.55"}, "notes_on_the_results": {"doubts": ["By the path's start, Ru72–O117 formed too. The energies include that.", "The single point of the path's start has a force of 0.16 eV/Å, where the run that made its structure had 0.02.", "The program warned of the electronic state or energy of the path's start (lower energy magnetic state).", "The program warned of the electronic state or energy of the saddle (unconfirmed state)."]}}, {"sort": "scission of its Mo–Cl bond", "equation": "MoOCl₄ → MoOCl₃* + Cl*", "reacting_bonds": {"where_the_path's_search_began": "with the molecule's Mo brought to an OH bonded to one Ru, and its Cl to a Ru atom bonded to four O and one Ru", "bonds_to_break": ["Mo133–Cl136"], "pairs_that_the_search_drew_together": ["Mo133–O124", "Cl136–Ru79"]}, "outcome": "One saddle was found on the path. The product has a lower form, which a learned potential found and DFT relaxed, and the way to it wasn't calculated. The reaction energy is that form's.", "doubts": ["Some of these results are doubtful; see the notes after them."], "values": [{"quantity": "barrier, from the bound molecule to the highest saddle", "eV": {"r²SCAN+rVV10": 0.93, "optB88-vdW": 0.85, "rev-vdW-DF2": 0.9, "RPBE": 0.26}, "agreement": "The slab's 3 methods with dispersion span 0.08 eV, or 9% of r²SCAN+rVV10's value."}, {"quantity": "energy of the highest saddle, from the reactants apart", "eV": {"r²SCAN+rVV10": -1.63, "optB88-vdW": -1.19, "rev-vdW-DF2": -1.0, "RPBE": 0.6}, "agreement": "The slab's 3 methods with dispersion agree on the sign, and span 0.63 eV, or 39% of r²SCAN+rVV10's value. RPBE, without dispersion, has the opposite sign to r²SCAN+rVV10."}, {"quantity": "reaction energy with all the products on the surface, from the reactants apart", "eV": {"r²SCAN+rVV10": -2.16, "optB88-vdW": -1.83, "rev-vdW-DF2": -1.64, "RPBE": 0.13}, "agreement": "The slab's 3 methods with dispersion agree on the sign, and span 0.52 eV, or 24% of r²SCAN+rVV10's value. RPBE, without dispersion, has the opposite sign to r²SCAN+rVV10."}], "notes": ["In the potential, 1 of the 22 paths that were found reached the product with no saddle.", "In optB88-vdW the atoms' moments differ much from r²SCAN+rVV10's in the surface before the step, the path's start, the saddle, the path's end and the settled product.", "In rev-vdW-DF2 the atoms' moments differ much from r²SCAN+rVV10's in the surface before the step, the path's start, the saddle, the path's end and the settled product.", "RPBE's values are less sure, since the program warned of the path's start (changed order).", "In RPBE the atoms' moments differ much from r²SCAN+rVV10's in the surface before the step, the path's start, the saddle, the path's end and the settled product."], "states": [{"state": "the saddle", "is": "a saddle", "energy_eV": -1.63, "lengths_Å": {"Mo133–Cl136": 3.23, "Mo133–O124": 2.11, "Cl136–Ru79": 3.71}, "imaginary_wavenumber_per_cm": 25, "bonded_neighbours_Å": {"Ru79": "O105 1.91, O107 1.93, O120 1.98, O86 2.01, Ru57 2.53, Ru62 2.57, Ru63 2.96", "O124": "H125 0.98, Ru100 2.04, Mo133 2.11", "Mo133": "O134 1.68, O124 2.11, Cl137 2.29, Cl138 2.29, Cl135 2.33", "Cl136": "Ru121 2.32"}, "bader_charges_e": {"Ru79": 1.28, "O124": -1.17, "Mo133": 2.3, "Cl136": -0.52, "sum over the atoms from the gas": -0.52}, "moments_muB": {"cell": -1.84, "Ru79": 0.91, "O124": -0.03, "Mo133": -0.7, "Cl136": -0.01}, "work_function_eV": 6.39, "dipole_e_Å": -0.97, "other_bonds_since_the_reactants": "Ru62–O107, O108–Ru121 and Ru121–Cl136 formed, and Ru62–Ru121 and O87–Ru121 parted"}, {"state": "the settled product", "bonded_neighbours_Å": {"Ru79": "O105 1.91, O107 1.94, O120 1.98, O86 2.01, Ru57 2.53, Ru62 2.57, Ru63 2.95", "O124": "H125 0.98, Mo133 2.03, Ru100 2.05", "Mo133": "O134 1.66, O124 2.03, O116 2.17, Cl138 2.30, Cl135 2.32, Cl137 2.43", "Cl136": "Ru121 2.36"}, "bader_charges_e": {"Ru79": 1.27, "O124": -1.12, "Mo133": 2.5, "Cl136": -0.54}, "moments_muB": {"cell": -0.33, "Ru79": 0.87, "O124": 0.0, "Mo133": -0.01, "Cl136": 0.0}, "work_function_eV": 6.1, "dipole_e_Å": -0.72}], "notes_on_the_results": {"doubts": ["Another proposed path, which might be lower, came to nothing in DFT. It reacted in another way first.", "The program warned of the electronic state or energy of the path's start (lower energy magnetic state).", "The single point of the saddle has a force of 0.10 eV/Å, where the run that made its structure had 0.03."]}}, {"sort": "scission of its Mo–O bond", "equation": "MoOCl₄ → MoCl₄* + O*", "reacting_bonds": {"where_the_path's_search_began": "with only the ligand brought to a Ru atom bonded to five O", "bonds_to_break": ["Mo133–O134"], "pairs_that_the_search_drew_together": ["O134–Ru88"]}, "outcome": "One saddle was found on the path.", "doubts": ["Some of these results are doubtful; see the notes after them."], "reference": "Its energies count from another form of the surface, 0.17 eV below the prepared one in r²SCAN+rVV10, unlike the binding's. A barrier from the bound molecule, and the rates, take each state from its own form of the surface, and the plain difference of the two states' energies is 0.17 eV smaller.", "values": [{"quantity": "barrier, from the bound molecule to the highest saddle", "eV": {"r²SCAN+rVV10": 1.03, "optB88-vdW": 0.78, "rev-vdW-DF2": 0.89, "RPBE": 0.18}, "agreement": "The slab's 3 methods with dispersion span 0.25 eV, or 24% of r²SCAN+rVV10's value."}, {"quantity": "energy of the highest saddle, from the reactants apart", "eV": {"r²SCAN+rVV10": -1.53, "optB88-vdW": -1.26, "rev-vdW-DF2": -1.01, "RPBE": 0.53}, "agreement": "The slab's 3 methods with dispersion agree on the sign, and span 0.52 eV, or 34% of r²SCAN+rVV10's value. RPBE, without dispersion, has the opposite sign to r²SCAN+rVV10."}, {"quantity": "reaction energy with all the products on the surface, from the reactants apart", "eV": {"r²SCAN+rVV10": -1.54, "optB88-vdW": -1.25, "rev-vdW-DF2": -1.01, "RPBE": 0.49}, "agreement": "The slab's 3 methods with dispersion agree on the sign, and span 0.53 eV, or 34% of r²SCAN+rVV10's value. RPBE, without dispersion, has the opposite sign to r²SCAN+rVV10."}], "notes": ["In optB88-vdW the atoms' moments differ much from r²SCAN+rVV10's in the surface before the step, the path's start, the saddle and the path's end.", "In rev-vdW-DF2 the atoms' moments differ much from r²SCAN+rVV10's in the surface before the step, the path's start, the saddle and the path's end.", "In RPBE the atoms' moments differ much from r²SCAN+rVV10's in the surface before the step, the path's start, the saddle and the path's end."], "states": [{"state": "the saddle", "is": "a saddle", "energy_eV": -1.53, "lengths_Å": {"Mo133–O134": 2.92, "O134–Ru88": 1.85}, "imaginary_wavenumber_per_cm": 22, "bonded_neighbours_Å": {"Ru88": "O134 1.85, O120 1.94, O98 2.00, O119 2.07, O92 2.16, Ru55 2.68, Ru56 3.05, Ru51 3.09, Cl137 2.74", "Mo133": "O127 1.73, Cl135 2.27, Cl138 2.28, Cl136 2.30, Cl137 2.48", "O134": "Ru88 1.85, Ru85 1.96"}, "bader_charges_e": {"Ru88": 1.52, "Mo133": 2.22, "O134": -0.78, "sum over the atoms from the gas": -0.53}, "moments_muB": {"cell": -6.09, "Ru88": -0.52, "Mo133": -0.78, "O134": -0.12}, "work_function_eV": 6.01, "dipole_e_Å": -0.64, "other_bonds_since_the_reactants": "Ru82–O92, Ru85–O134, Ru88–Cl137 and O127–Mo133 formed, and Ru55–O92 and Ru88–O127 parted"}, {"state": "the path's end", "is": "a minimum", "energy_eV": -1.54, "lengths_Å": {"Mo133–O134": 3.21, "O134–Ru88": 1.84}, "bonded_neighbours_Å": {"Ru88": "O134 1.84, O120 1.94, O98 2.00, O119 2.07, O92 2.17, Ru55 2.68, Ru56 3.05, Ru51 3.09, Cl137 2.76", "Mo133": "O127 1.72, Cl138 2.27, Cl135 2.28, Cl136 2.30, Cl137 2.48", "O134": "Ru88 1.84, Ru85 1.95"}, "bader_charges_e": {"Ru88": 1.52, "Mo133": 2.21, "O134": -0.75, "sum over the atoms from the gas": -0.53}, "moments_muB": {"cell": -6.07, "Ru88": -0.54, "Mo133": -0.79, "O134": -0.13}, "work_function_eV": 5.99, "dipole_e_Å": -0.63, "other_bonds_since_the_reactants": "Ru82–O92, Ru85–O134, Ru88–Cl137 and O127–Mo133 formed, and Ru55–O92 and Ru88–O127 parted"}], "notes_on_the_results": {"doubts": ["Its product is only a shoulder just past the saddle, and no settled form of it was found.", "As the surface before the step was relaxed, Ru88–O127 formed, so it may differ from its description.", "The search met a form of the surface 0.17 eV below the one that it began from, and energies count from the lower. A state that doesn't share that form may be too high by about as much."]}}], "other_sorts_that_were_searched": [{"sort": "addition of the face's O–H to its oxo ligand", "equation": "O–H* + MoOCl₄ → O–MoCl₄(OH)*", "outcome": "The potential ranked it behind those above, so DFT didn't follow it."}], "rates": {"about": "Rates are by transition-state theory, from each named method's energies on r²SCAN+rVV10's structures, with a value for each temperature. The spread is the range of the methods' logarithms. rev-vdW-DF2 and optB88-vdW are close kin, so their agreement shows little. Gases are ideal, with their translation, rigid rotation, symmetry number and spin. Calculated vibrations are r²SCAN+rVV10's harmonic ones, of the whole molecule and of the surface's light atoms that it engages. A small imaginary one counts as real, and any under 50 cm⁻¹ is raised to that. Estimated vibrations come from a rule of ours, which turns a gas's rigid motions into soft vibrations and is fitted to calculated ones, so their prefactors are only typical ones. On 919 calculated states, most of them outside that fit, it misses the free energy's thermal part by 12% on average (about 13-fold in a rate at 280 °C), and by far more with bulky ligands, so it's shifted to match a like calculated state where there is one. Every site is taken to cover 0.2 nm², to match the calculated one, to ignore its neighbours and to trap each molecule that strikes it while it's empty. Desorption follows from that by detailed balance. “At once” marks a constant over kT/h, about 10¹³ s⁻¹, where this theory fails and no spread is given. A reaction's rate is how fast an unreacted site is converted for good, if that were its only reaction. A product can fall back until its by-product leaves, or until a further step uses it up, which is assumed to take a second. Only the time that a site spends unreacted is counted, so a rate can exceed that step's. The rate includes the wait for a molecule, so it can't exceed the collisions, and methods that all reach that limit may still differ on the barrier. Tunnelling, other conformers and a weakly bound molecule's free gliding are left out, so the spread isn't the whole error. These are single steps on an ideal face, and not rates of growth.", "celsius": [150, 250, 350, 450], "gas_pressure_Pa": 10, "log10_collisions_with_a_site_per_second": [4.2, 4.2, 4.1, 4.1], "the_whole_molecule": {"vibrations": "estimated", "entropy_of_adsorption_J_per_mol_K_at_250_C_and_1_bar": -200, "desorption": {"log10_prefactor_per_second_at_250_C": 18.4, "arrhenius_activation_energy_eV_at_250_C": {"r²SCAN+rVV10": 2.59, "rev-vdW-DF2": 1.93, "optB88-vdW": 2.06}, "log10_rate_constant_per_second": {"r²SCAN+rVV10": [-12.5, -6.5, -2.6, 0.3], "rev-vdW-DF2": [-4.6, -0.2, 2.8, 4.9], "optB88-vdW": [-6.2, -1.5, 1.7, 4.0], "spread": [7.9, 6.3, 5.4, 4.6]}}, "log10_share_of_sites_taken_if_it_did_not_react": {"r²SCAN+rVV10": [0.0, 0.0, 0.0, 0.0], "rev-vdW-DF2": [0.0, 0.0, 0.0, -0.9], "optB88-vdW": [0.0, 0.0, 0.0, -0.2], "spread": [0.0, 0.0, 0.0, 0.9]}}, "reactions": [{"equation": "O–H* + MoOCl₄ → O–MoOCl₃* + HCl", "vibrations": "calculated and estimated", "over_its_transition_state_from_the_bound_molecule": {"log10_prefactor_per_second_at_250_C": 13.1, "arrhenius_activation_energy_eV_at_250_C": {"r²SCAN+rVV10": 0.86, "rev-vdW-DF2": 0.74, "optB88-vdW": 0.79}, "log10_rate_constant_per_second": {"r²SCAN+rVV10": [2.9, 4.9, 6.2, 7.2], "rev-vdW-DF2": [4.2, 5.9, 7.1, 7.9], "optB88-vdW": [3.7, 5.4, 6.7, 7.6], "spread": [1.3, 1.0, 0.9, 0.7]}}, "log10_reverse_rate_constant_per_second": {"r²SCAN+rVV10": [7.3, 8.3, 8.9, 9.4], "rev-vdW-DF2": [7.5, 8.4, 9.1, 9.5], "optB88-vdW": [7.2, 8.2, 8.8, 9.3], "spread": [0.3, 0.2, 0.3, 0.2]}, "desorption_of_its_by_product": {"log10_prefactor_per_second_at_250_C": 15.2, "arrhenius_activation_energy_eV_at_250_C": {"r²SCAN+rVV10": 0.44, "rev-vdW-DF2": 0.38, "optB88-vdW": 0.44}, "log10_rate_constant_per_second": {"r²SCAN+rVV10": [9.9, 10.9, 11.6, 12.1], "rev-vdW-DF2": [10.6, 11.5, 12.1, 12.5], "optB88-vdW": [10.0, 11.0, 11.7, 12.1], "spread": [0.7, 0.6, 0.5, 0.4]}}, "log10_chance_that_a_colliding_molecule_reacts_before_it_leaves": {"r²SCAN+rVV10": [0.0, 0.0, 0.0, 0.0], "rev-vdW-DF2": [0.0, 0.0, 0.0, 0.0], "optB88-vdW": [0.0, 0.0, 0.0, 0.0], "spread": [0.0, 0.0, 0.0, 0.0]}, "log10_rate_per_site_per_second_if_it_were_the_only_reaction": {"r²SCAN+rVV10": [2.9, 4.1, 4.1, 4.1], "rev-vdW-DF2": [3.9, 4.2, 4.1, 4.1], "optB88-vdW": [3.5, 4.1, 4.1, 4.1], "spread": [1.0, 0.1, 0.0, 0.0]}}, {"equation": "MoOCl₄ → MoOCl₃* + Cl*", "note": "By r²SCAN+rVV10 at 150 °C its product mostly falls back, so its rate rests on the assumed further step, and would be higher if that is quicker.", "vibrations": "calculated and estimated", "over_its_transition_state_from_the_bound_molecule": {"log10_prefactor_per_second_at_250_C": 12.8, "log10_rate_constant_per_second": {"r²SCAN+rVV10": [0.5, 2.9, 4.5, 5.6], "rev-vdW-DF2": [0.9, 3.2, 4.7, 5.8], "optB88-vdW": [1.5, 3.7, 5.1, 6.2], "spread": [1.0, 0.8, 0.6, 0.6]}}, "log10_rate_per_site_per_second_if_it_were_the_only_reaction": {"r²SCAN+rVV10": [-5.7, -4.7, -4.0, -3.5], "rev-vdW-DF2": [-4.1, -3.4, -2.9, -3.4], "optB88-vdW": [-3.4, -2.8, -2.4, -2.4], "spread": [2.3, 1.9, 1.6, 1.1]}}, {"equation": "MoOCl₄ → MoCl₄* + O*", "note": "By r²SCAN+rVV10 at 150 °C its product mostly falls back, so its rate rests on the assumed further step, and would be higher if that is quicker.", "vibrations": "calculated and estimated", "over_its_transition_state_from_the_bound_molecule": {"log10_prefactor_per_second_at_250_C": 13.3, "log10_rate_constant_per_second": {"r²SCAN+rVV10": [-0.5, 2.1, 3.9, 5.2], "rev-vdW-DF2": [1.1, 3.4, 5.0, 6.2], "optB88-vdW": [2.5, 4.5, 5.9, 7.0], "spread": [3.0, 2.4, 2.0, 1.8]}}, "log10_rate_per_site_per_second_if_it_were_the_only_reaction": {"r²SCAN+rVV10": [-13.0, -10.4, -8.7, -7.5], "rev-vdW-DF2": [-11.5, -9.3, -7.8, -7.5], "optB88-vdW": [-10.2, -8.2, -6.8, -6.1], "spread": [2.8, 2.2, 1.9, 1.4]}}]}, "notes_on_the_results": {"doubts": ["This is one patch of 1.6 nm², whose sites differ from each other and from other patches', and it has many forms of much the same energy. Its thickness and oxygen content were set, and not calculated. In r²SCAN+rVV10 some of its Ru have weak moments, which weren't checked against a measurement.", "The face has rearranged under the bound molecule, in that 1 of its Ru–O bonds parted. The binding includes that, and no barrier to it was searched for.", "The single point of the bound molecule, whose energy is the one used, lies 0.05 eV above the run that made its structure, so the two are probably in different electronic states.", "The program warned of the electronic state or energy of the bound molecule (lower energy magnetic state)."]}, "run_times": ["placing of the adsorbate's starts, by geometry alone: 3 s on 4 vCPUs (Intel Xeon).", "relaxations with a learned potential, and not DFT, 2 runs (138 atoms): 1 to 35 s each on one shared H100.", "anneals by molecular dynamics, and relaxations with a learned potential, and not DFT, 4 runs (136 to 138 atoms): 34 to 78 s each on one shared H100.", "search for poses with the learned potential PET-MAD-S 1.6.0 and D3 (138 atoms): 716 s on 16 vCPUs (Intel Xeon).", "search for poses with the learned potential PET-OMat-S 1.0.0 and D3 (138 atoms): 695 s on 16 vCPUs (AMD EPYC).", "r²SCAN+rVV10 relaxation, with the learned potential PET-MAD choosing the steps, 10 runs (132 to 138 atoms): 920 to 9,346 s each on 16 vCPUs (AMD EPYC, Intel Xeon).", "r²SCAN+rVV10 single point, with a search for lower electronic states, 20 runs (132 to 138 atoms): 836 to 5,827 s each on 16 vCPUs (AMD EPYC, Intel Xeon).", "r²SCAN+rVV10 relaxation of a molecule in the DFT code, with the learned potential PET-MAD choosing the steps, 2 runs (2 to 6 atoms): 15 to 19 s each on 8 vCPUs (AMD EPYC).", "r²SCAN+rVV10 single point of a molecule in the DFT code, with a search for lower electronic states, 2 runs (2 to 6 atoms): 15 to 23 s each on 8 vCPUs (AMD EPYC).", "a run of the DFT code that needed more memory, 19 runs (136 to 138 atoms): 1,233 to 8,492 s each on 16 vCPUs (AMD EPYC, Intel Xeon).", "r²SCAN+rVV10 relaxation, with the learned potential PET-MAD choosing the steps, 4 runs (132 to 138 atoms): 80 to 131 s each on one H100.", "search for the step's paths with the learned potential PET-MAD and D3(BJ), 4 runs (138 atoms): 2,547 to 5,374 s each on 32 vCPUs (AMD EPYC, Intel Xeon).", "r²SCAN+rVV10 search for saddles and their ends in the DFT code, with the learned potential PET-MAD choosing the steps, 5 runs (138 atoms): 391 to 3,301 s each on one H100.", "r²SCAN+rVV10 relaxation, with the learned potential PET-MAD choosing the steps, 2 runs (136 to 138 atoms): 861 to 2,636 s each on 32 vCPUs (Intel Xeon).", "rev-vdW-DF2 single point of a molecule in the DFT code, with a search for lower electronic states, 2 runs (2 to 6 atoms): 17 to 56 s each on 8 vCPUs (AMD EPYC, Intel Xeon).", "optB88-vdW single point of a molecule in the DFT code, with a search for lower electronic states, 2 runs (2 to 6 atoms): 16 to 19 s each on 8 vCPUs (AMD EPYC).", "RPBE single point of a molecule in the DFT code, with a search for lower electronic states, 2 runs (2 to 6 atoms): 10 to 34 s each on 8 vCPUs (AMD EPYC, Intel Xeon).", "rev-vdW-DF2 single point, with a search for lower electronic states, 4 runs (132 to 138 atoms): 542 to 1,412 s each on 16 vCPUs (AMD EPYC, Intel Xeon).", "optB88-vdW single point, with a search for lower electronic states, 4 runs (132 to 138 atoms): 690 to 818 s each on 16 vCPUs (AMD EPYC, Intel Xeon).", "RPBE single point, with a search for lower electronic states, 4 runs (132 to 138 atoms): 875 to 1,796 s each on 16 vCPUs (AMD EPYC, Intel Xeon).", "rev-vdW-DF2 single points on 4 structures in the DFT code, with a search for lower electronic states (138 atoms): 1,906 s on 16 vCPUs (AMD EPYC).", "optB88-vdW single points on 4 structures in the DFT code, with a search for lower electronic states (138 atoms): 5,570 s on 16 vCPUs (Intel Xeon).", "RPBE single points on 4 structures in the DFT code, with a search for lower electronic states (138 atoms): 3,230 s on 16 vCPUs (AMD EPYC).", "r²SCAN+rVV10 search for saddles and their ends in the DFT code, with the learned potential PET-MAD choosing the steps, 2 runs (138 atoms): 6,588 to 9,688 s each on 32 vCPUs (Intel Xeon).", "rev-vdW-DF2 single points on 3 structures in the DFT code, with a search for lower electronic states, 2 runs (138 atoms): 2,208 to 3,107 s each on 16 vCPUs (AMD EPYC).", "optB88-vdW single points on 3 structures in the DFT code, with a search for lower electronic states, 2 runs (138 atoms): 1,797 to 3,219 s each on 16 vCPUs (AMD EPYC, Intel Xeon).", "RPBE single points on 3 structures in the DFT code, with a search for lower electronic states, 2 runs (138 atoms): 4,054 to 4,343 s each on 16 vCPUs (Intel Xeon).", "r²SCAN+rVV10 force constants by finite differences in the DFT code, 10 runs (138 atoms): 1,367 to 5,339 s each on 32 vCPUs (AMD EPYC, Intel Xeon).", "r²SCAN+rVV10 force constants by finite differences in the DFT code, 7 runs (132 to 138 atoms): 2,032 to 10,610 s each on 16 vCPUs (AMD EPYC, Intel Xeon).", "r²SCAN+rVV10 force constants by finite differences in the DFT code, 2 runs (2 to 6 atoms): 99 to 155 s each on 8 vCPUs (AMD EPYC, Intel Xeon)."]}